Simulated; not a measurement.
{"formula": "Zr3IrPtAuZn3", "space_group": "P-6", "property": "Mössbauer parameters", "of": {"nucleus": "193Ir"}, "method": {"name": "r²SCAN", "program": "dft", "known_error": "These runs use's own PAW data, which differ from the ground state's."}, "notes": ["Spin–orbit coupling is left out, which can move the gradients at and beside Ir, Pt and Au. In our tests it moved some heavy elements' by next to nothing, and Bi's in Bi₂Se₃ by over half."], "structure": {"cell": {"a": 7.283, "c": 3.426}, "sites": [["Zr", "3j", 0.0663, 0.3248, 0], ["Ir", "1b", 0, 0, 0.5], ["Pt", "1d", "1/3", "2/3", 0.5], ["Au", "1e", "2/3", "1/3", 0], ["Zn", "3k", 0.3944, 0.3346, 0.5]], "relaxed_in": "r²SCAN", "starting_structure": "a calculated one from the Open Quantum Materials Database"}, "values": {"sites": {"Ir": {"isomer_shift_mm_per_s": 1.98, "quadrupole_splitting_mm_per_s": 6.09, "Vzz_1e21_V_per_m2": 39.5, "asymmetry": 0, "Vzz_axis": "along c"}}}, "ground_state": {"method": "r²SCAN", "program": "dft", "energy_above_hull_meV_per_atom": 0, "magnetic_order": "none"}, "notes_on_the_results": {"notes": ["The parameters are for atoms at rest. Velocities are for the γ ray of 73 keV. The splitting has the sign of eQVzz, for the ground level's tabulated quadrupole moment Q of +751 mb (Stone, IAEA, INDC(NDS)-0833, 2021).", "By Löwdin's projections in the DFT code, Ir's d orbitals hold 8.09 electrons, and dxy + dx²−y² − (dxz + dyz)/2 − dz² is +0.04, with z along the axis of Vzz. These counts move charge from anions to cations, so they compare only between sites with like neighbours, and to about 0.03 electron. A positive imbalance makes Vzz more positive, but uneven p orbitals, which aren't counted, often outweigh it.", "The isomer shift is against Ir metal, from the density at the nucleus by a straight line that is fitted to the measured shifts of 7 sites. So few sites make the known error itself unsure, and five of them are complex ions, which we calculated in salts of our own choice."]}, "run_times": {"this_property": ["r²SCAN single point with electric field gradients (9 atoms, 2,904 k-points): 84 s on 4 vCPUs (Intel Xeon).", "r²SCAN single point with electric field gradients on a coarser k-mesh as a check (9 atoms, 1,425 k-points): 1.7 min on 4 vCPUs (Intel Xeon).", "r²SCAN single point (9 atoms, 686 k-points): 38 s on 4 vCPUs (AMD EPYC).", "Together these used 15 vCPU-minutes."]}}